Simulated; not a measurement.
{"formula": "MnPt2Al4", "space_group": "R-3m", "property": "relaxed structure and formation energy", "method": {"name": "r²SCAN", "program": "dft", "known_error": "On magnetic metals in our tests, it missed measured formation enthalpies by 0.08 eV per atom and volumes by 2% on average. Its competing phases and elements may have used any of our builds. Put on one zero, their energies agreed within 0.13 meV per atom in nine of ten, but about one magnetic run in fifty ended in another state."}, "notes": ["A learned potential took the relaxation's first steps, and DFT finished it. No distortion of lower symmetry was looked for, except any that an order of spins or orbitals brings, so the crystal may be unstable against one.", "The values with spin–orbit coupling rest on a further run, with no atom moved and the spins started along c. All the others leave it out.", "The hull is built from a list of measured and predicted phases of these elements, in the same method. Most of those were relaxed by a learned potential and then loosely by DFT, which in a few left the potential's cell as it was.", "In our tests the cohesive energies of 22 transition metals missed by 0.4 eV per atom on average, and a compound carries its elements' errors in proportion.", "The states at the Fermi level are averaged over about 0.1 eV.", "A label such as Al1 counts that element's sites, in the structure's order.", "The formation energy is relative to antiferromagnetic δ-Mn (lower in r²SCAN than its usual form), fcc Pt and fcc Al.", "Our list of phases has no other structure of this formula, so none was compared.", "r²SCAN can give a metal moments that are too large, or that the real one lacks, and can choose the wrong order."], "structure": {"cell": {"a": 4.266, "c": 20.491}, "sites": [["Mn", "3a", 0, 0, 0], ["Pt", "6c", 0, 0, 0.2534], ["Al", "6c", 0, 0, 0.1303], ["Al", "6c", 0, 0, 0.3857]], "relaxed_in": "r²SCAN", "before_relaxation": {"source": "a calculated one from the Alexandria database", "space_group": "R-3m", "cell": {"a": 4.254, "c": 20.433}, "sites": [["Mn", "3a", 0, 0, 0], ["Pt", "6c", 0, 0, 0.2526], ["Al", "6c", 0, 0, 0.1282], ["Al", "6c", 0, 0, 0.3818]]}}, "values": {"formation_energy_eV_per_atom": -0.885, "energy_above_hull_meV_per_atom": 0, "cohesive_energy_eV_per_atom": 5.02, "band_gap_eV": 0.0, "states_at_fermi_level_per_eV_per_atom": 0.24, "unenhanced_sommerfeld_coefficient_mJ_per_K2_per_mol_of_atoms": 0.56, "density_g_per_cm3": 8.53, "volume_Å3_per_atom": 15.38, "magnetic_order": "antiferromagnetic", "kind_of_order_is_decided_in_this_method": true, "net_moment_μB_per_formula_unit": 0.0, "formation_energy_with_spin_orbit_eV_per_atom": -0.88, "band_gap_with_spin_orbit_eV": 0.0, "states_at_fermi_level_with_spin_orbit_per_eV_per_atom": 0.25, "dimensions_of_bonding": 3, "is_polar": false, "nearest_neighbours_Å": {"Pt–Al": 2.52, "Mn–Al": 2.67}, "neighbours": {"Mn": "8 Al (2 at 2.67 and 6 at 2.69 Å) and 6 Pt at 2.96 Å", "Pt": "8 Al at 2.52 to 2.71 Å and 3 Mn at 2.96 Å", "Al1": "4 Pt (1 at 2.52 and 3 at 2.67 Å), 1 Mn at 2.67 Å and 6 Al (3 at 2.88 and 3 at 2.93 Å)", "Al2": "4 Pt (3 at 2.53 and 1 at 2.71 Å), 3 Mn at 2.69 Å and 3 Al at 2.93 Å"}, "lowest_mixture_of_other_formulas": [{"formula": "Pt2Al3", "space_group": "P-3m1", "share_of_atoms": 0.714, "formation_energy_eV_per_atom": -1.083, "structure_is_from": "the Materials Project"}, {"formula": "MnAl", "space_group": "P4/mmm", "share_of_atoms": 0.286, "formation_energy_eV_per_atom": -0.324, "structure_is_from": "the Materials Project"}], "energy_above_that_mixture_meV_per_atom": -19}, "notes_on_the_results": {"notes": ["The relaxed crystal is itself among the listed phases, one from Alexandria.", "Its electrons could fill whole bands, but these overlap the next by at least 1.67 eV."]}, "run_times": {"relaxation_and_ground_state": ["The learned potential PET-OMat, first guess at the structure, which DFT may not use (7 atoms): 8 s on 4 vCPUs (AMD EPYC).", "r²SCAN single point, 2 runs (7 atoms, spin-polarised): 3 s (108 k-points) and 10 s (864 k-points) on 4 vCPUs (AMD EPYC).", "r²SCAN relaxation (7 atoms, 392 k-points, spin-polarised, 6 steps): 5 s on 16 vCPUs (AMD EPYC).", "r²SCAN relaxation (14 atoms, 432 k-points, spin-polarised, 4 steps): 3 s on one H100 GPU.", "r²SCAN single point, 4 runs (spin-polarised): from 9 s (14 atoms, 160 k-points, light settings) to 21 s (28 atoms, 96 k-points, light settings) on 16 vCPUs (AMD EPYC), summing to 50 s.", "r²SCAN single point, 5 runs (spin-polarised, light settings): from 6 s (7 atoms, 338 k-points) to 13 s (14 atoms, 169 k-points) on 4 vCPUs (AMD EPYC), summing to 44 s.", "r²SCAN single point (14 atoms, 432 k-points, spin-polarised): 35 s on 16 vCPUs (AMD EPYC).", "r²SCAN relaxation (14 atoms, 432 k-points, spin-polarised, 4 steps): 80 s on 16 vCPUs (AMD EPYC).", "r²SCAN single point with band energies (14 atoms, 432 k-points, bands at 111 k-points, spin-polarised): 17 s on 16 vCPUs (Intel Xeon).", "r²SCAN single point with density of states (14 atoms, 100 k-points, 800-point k-mesh for the density of states, spin-polarised): 29 s on 4 vCPUs (Intel Xeon Platinum 8375C).", "r²SCAN+SOC single point with density of states (14 atoms, 100 k-points, 800-point k-mesh for the density of states): 15 min on 4 vCPUs (AMD EPYC 7R43).", "Together these used 1.9 vCPU-hours and 3 s of an H100."]}}